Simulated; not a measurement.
{"formula": "PtGaSi", "space_group": "P4/nmm", "property": "Bader charges", "method": {"name": "r²SCAN, with Bader's analysis of the density", "program": "our DFT code", "known_error": "In our tests on over 100 crystals, our DFT code's and VASP's mean charges of an element differed by 0.01 e in the median, and by about 0.3 e at most, in perchlorates, where our DFT code's match a calculation with all the electrons."}, "notes": ["A Bader charge is not an oxidation state: in a salt it's usually smaller, and in an alloy it also counts how the atoms share the space.", "Our own script averages the atoms' charges, and gives any maximum of the density on a bond between two like atoms of a non-metal or metalloid to those atoms.", "Electrons between the atoms, as in an electride, count as an atom's unless the density has a maximum there.", "The values leave out spin–orbit coupling."], "structure": {"origin_choice": 2, "cell": {"a": 4.106, "c": 5.917}, "sites": [["Pt", "2c", 0.25, 0.25, 0.2768], ["Ga", "2a", 0.75, 0.25, 0], ["Si", "2b", 0.75, 0.25, 0.5]], "relaxed_in": "r²SCAN", "starting_structure": "a calculated one from the Alexandria database"}, "values": {"mean_charges_e": {"Pt": -1.86, "Ga": 0.6, "Si": 1.25}, "mean_basin_volumes_Å3": {"Pt": 24.1, "Ga": 14.5, "Si": 11.3}}, "ground_state": {"method": "r²SCAN", "program": "our DFT code", "energy_above_hull_meV_per_atom": 0, "magnetic_order": "none"}, "notes_on_the_results": {"notes": ["The remaining notes are on the crystal's structure and ground state.", "The crystal's relaxation began in space group C2/m with 6 atoms in the primitive cell, and ended within 0.03 Å of the higher symmetry of space group P4/nmm."]}, "run_times": {"this_property": ["Our DFT code, r²SCAN single point with Bader charges (6 atoms, 864 k-points): 26 s on 4 vCPUs (AMD EPYC)."]}}